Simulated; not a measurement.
{"series": "Responses to fields and strains: Ga0.75Sc0.25N with n B on cation sites, in a cell of 48 formula units, stress-free", "what_changes": "the number n", "about": "These values are gathered from the members' own records, and the series may have further members that aren't given here. A pair of members is compared in the methods that have both. The methods disagree on it if two put it in opposite orders, each by more than any stated margin, and it's otherwise too close to tell if one is within that margin. Signs are counted likewise. A percentage is null where the mean size is within the margin. Agreement between methods doesn't show that they're right.", "quantities": [{"quantity": "the wurtzite phase's static permittivity along c", "methods_and_checks": ["DFT, for one domain at 0 K, from structures that the learned potential PET-MAD proposed. Each functional has its own relaxations. Against measurements, the static permittivity of stress-free cells in r²SCAN+rVV10 had errors of +0 to +1% (2 values) in GaN."], "members": [{"member": "n = 0 (Ga36Sc12N48)", "r²SCAN+rVV10": 12.5, "r²SCAN": 12.57, "PBEsol": 13.21, "LDA": 12.82, "HSE06": 12.13}, {"member": "n = 1 (Ga35Sc12BN48)", "r²SCAN+rVV10": 12.75, "r²SCAN": 12.82, "PBEsol": 13.44, "LDA": 13.04, "HSE06": 12.35}, {"member": "n = 2 (Ga34Sc12B2N48)", "r²SCAN+rVV10": 13.09, "r²SCAN": 13.19, "PBEsol": 13.7, "LDA": 13.27, "HSE06": 12.63}, {"member": "n = 4 (Ga32Sc12B4N48)", "r²SCAN+rVV10": 12.68, "r²SCAN": 12.76, "PBEsol": 13.44, "LDA": 13.08, "HSE06": 12.29}, {"member": "n = 6 (Ga30Sc12B6N48)", "r²SCAN+rVV10": 14.31, "r²SCAN": 14.33, "PBEsol": 15.2, "LDA": 14.91, "HSE06": 13.75}, {"member": "n = 8 (Ga28Sc12B8N48)", "r²SCAN+rVV10": 14.55, "r²SCAN": 14.62, "PBEsol": 15.38, "LDA": 15.0, "HSE06": 14.03}], "agreement": {"margin": 0.05, "all methods": {"on_each_member's_sign": {"agree": 6, "disagree": 0}, "on_each_pair's_order": {"agree": 14, "disagree": 0, "too_close_to_tell": 1}}, "r²SCAN against r²SCAN+rVV10": {"on_each_member's_sign": {"agree": 6, "disagree": 0}, "on_each_pair's_order": {"agree": 15, "disagree": 0}, "mean_difference": 0.0683, "mean_absolute_difference_as_percent_of_the_mean_size": 0.5, "mean_absolute_difference_in_changes_between_members_as_percent_of_their_mean_size": 2.8}, "PBEsol against r²SCAN+rVV10": {"on_each_member's_sign": {"agree": 6, "disagree": 0}, "on_each_pair's_order": {"agree": 14, "disagree": 0, "too_close_to_tell": 1}, "mean_difference": 0.748, "mean_absolute_difference_as_percent_of_the_mean_size": 5.6, "mean_absolute_difference_in_changes_between_members_as_percent_of_their_mean_size": 12.1}, "LDA against r²SCAN+rVV10": {"on_each_member's_sign": {"agree": 6, "disagree": 0}, "on_each_pair's_order": {"agree": 14, "disagree": 0, "too_close_to_tell": 1}, "mean_difference": 0.373, "mean_absolute_difference_as_percent_of_the_mean_size": 2.8, "mean_absolute_difference_in_changes_between_members_as_percent_of_their_mean_size": 17.2}, "HSE06 against r²SCAN+rVV10": {"on_each_member's_sign": {"agree": 6, "disagree": 0}, "on_each_pair's_order": {"agree": 15, "disagree": 0}, "mean_difference": -0.45, "mean_absolute_difference_as_percent_of_the_mean_size": 3.4, "mean_absolute_difference_in_changes_between_members_as_percent_of_their_mean_size": 9.0}}}, {"quantity": "the wurtzite phase's e33, in C/m²", "methods_and_checks": ["DFT, for one domain at 0 K, from structures that the learned potential PET-MAD proposed. Each functional has its own relaxations. This quantity wasn't checked against measurements in GaN."], "members": [{"member": "n = 0 (Ga36Sc12N48)", "r²SCAN+rVV10": 1.52, "r²SCAN": 1.43, "PBEsol": 1.48, "LDA": 1.58, "HSE06": 1.45}, {"member": "n = 1 (Ga35Sc12BN48)", "r²SCAN+rVV10": 1.53, "r²SCAN": 1.43, "PBEsol": 1.5, "LDA": 1.61, "HSE06": 1.47}, {"member": "n = 2 (Ga34Sc12B2N48)", "r²SCAN+rVV10": 1.46, "r²SCAN": 1.36, "PBEsol": 1.46, "LDA": 1.57, "HSE06": 1.42}, {"member": "n = 4 (Ga32Sc12B4N48)", "r²SCAN+rVV10": 1.57, "r²SCAN": 1.47, "PBEsol": 1.55, "LDA": 1.67, "HSE06": 1.49}, {"member": "n = 6 (Ga30Sc12B6N48)", "r²SCAN+rVV10": 2.12, "r²SCAN": 2.02, "PBEsol": 2.12, "LDA": 2.23, "HSE06": 2.06}, {"member": "n = 8 (Ga28Sc12B8N48)", "r²SCAN+rVV10": 1.51, "r²SCAN": 1.42, "PBEsol": 1.51, "LDA": 1.59, "HSE06": 1.52}], "agreement": {"margin": 0.015, "all methods": {"on_each_member's_sign": {"agree": 6, "disagree": 0}, "on_each_pair's_order": {"agree": 10, "disagree": 2, "too_close_to_tell": 3}}, "r²SCAN against r²SCAN+rVV10": {"on_each_member's_sign": {"agree": 6, "disagree": 0}, "on_each_pair's_order": {"agree": 12, "disagree": 0, "too_close_to_tell": 3}, "mean_difference": -0.0967, "mean_absolute_difference_as_percent_of_the_mean_size": 6.0, "mean_absolute_difference_in_changes_between_members_as_percent_of_their_mean_size": 2.3}, "PBEsol against r²SCAN+rVV10": {"on_each_member's_sign": {"agree": 6, "disagree": 0}, "on_each_pair's_order": {"agree": 12, "disagree": 0, "too_close_to_tell": 3}, "mean_difference": -0.015, "mean_absolute_difference_as_percent_of_the_mean_size": 0.9, "mean_absolute_difference_in_changes_between_members_as_percent_of_their_mean_size": 8.9}, "LDA against r²SCAN+rVV10": {"on_each_member's_sign": {"agree": 6, "disagree": 0}, "on_each_pair's_order": {"agree": 12, "disagree": 0, "too_close_to_tell": 3}, "mean_difference": 0.09, "mean_absolute_difference_as_percent_of_the_mean_size": 5.6, "mean_absolute_difference_in_changes_between_members_as_percent_of_their_mean_size": 10.3}, "HSE06 against r²SCAN+rVV10": {"on_each_member's_sign": {"agree": 6, "disagree": 0}, "on_each_pair's_order": {"agree": 11, "disagree": 2, "too_close_to_tell": 2}, "mean_difference": -0.05, "mean_absolute_difference_as_percent_of_the_mean_size": 3.3, "mean_absolute_difference_in_changes_between_members_as_percent_of_their_mean_size": 15.5}}}, {"quantity": "the wurtzite phase's d33 with its plane clamped, in pm/V", "methods_and_checks": ["DFT, for one domain at 0 K, from structures that the learned potential PET-MAD proposed. Each functional has its own relaxations. This quantity wasn't checked against measurements in GaN."], "members": [{"member": "n = 0 (Ga36Sc12N48)", "r²SCAN+rVV10": 5.64, "r²SCAN": 5.3, "PBEsol": 5.78, "LDA": 5.87, "HSE06": 5.33}, {"member": "n = 1 (Ga35Sc12BN48)", "r²SCAN+rVV10": 5.7, "r²SCAN": 5.33, "PBEsol": 5.88, "LDA": 5.98, "HSE06": 5.4}, {"member": "n = 2 (Ga34Sc12B2N48)", "r²SCAN+rVV10": 5.44, "r²SCAN": 5.04, "PBEsol": 5.7, "LDA": 5.82, "HSE06": 5.18}, {"member": "n = 4 (Ga32Sc12B4N48)", "r²SCAN+rVV10": 5.84, "r²SCAN": 5.46, "PBEsol": 6.11, "LDA": 6.29, "HSE06": 5.47}, {"member": "n = 6 (Ga30Sc12B6N48)", "r²SCAN+rVV10": 8.47, "r²SCAN": 8.08, "PBEsol": 8.95, "LDA": 8.97, "HSE06": 8.15}, {"member": "n = 8 (Ga28Sc12B8N48)", "r²SCAN+rVV10": 5.52, "r²SCAN": 5.24, "PBEsol": 5.8, "LDA": 5.75, "HSE06": 5.54}], "agreement": {"margin": 0.05, "all methods": {"on_each_member's_sign": {"agree": 6, "disagree": 0}, "on_each_pair's_order": {"agree": 9, "disagree": 4, "too_close_to_tell": 2}}, "r²SCAN against r²SCAN+rVV10": {"on_each_member's_sign": {"agree": 6, "disagree": 0}, "on_each_pair's_order": {"agree": 14, "disagree": 0, "too_close_to_tell": 1}, "mean_difference": -0.36, "mean_absolute_difference_as_percent_of_the_mean_size": 5.9, "mean_absolute_difference_in_changes_between_members_as_percent_of_their_mean_size": 4.7}, "PBEsol against r²SCAN+rVV10": {"on_each_member's_sign": {"agree": 6, "disagree": 0}, "on_each_pair's_order": {"agree": 14, "disagree": 0, "too_close_to_tell": 1}, "mean_difference": 0.268, "mean_absolute_difference_as_percent_of_the_mean_size": 4.4, "mean_absolute_difference_in_changes_between_members_as_percent_of_their_mean_size": 12.4}, "LDA against r²SCAN+rVV10": {"on_each_member's_sign": {"agree": 6, "disagree": 0}, "on_each_pair's_order": {"agree": 13, "disagree": 1, "too_close_to_tell": 1}, "mean_difference": 0.345, "mean_absolute_difference_as_percent_of_the_mean_size": 5.7, "mean_absolute_difference_in_changes_between_members_as_percent_of_their_mean_size": 13.0}, "HSE06 against r²SCAN+rVV10": {"on_each_member's_sign": {"agree": 6, "disagree": 0}, "on_each_pair's_order": {"agree": 12, "disagree": 3}, "mean_difference": -0.257, "mean_absolute_difference_as_percent_of_the_mean_size": 4.3, "mean_absolute_difference_in_changes_between_members_as_percent_of_their_mean_size": 13.2}}}, {"quantity": "the wurtzite phase's thickness coupling kt², in %", "methods_and_checks": ["DFT, for one domain at 0 K, from structures that the learned potential PET-MAD proposed. Each functional has its own relaxations. This quantity wasn't checked against measurements in GaN."], "members": [{"member": "n = 0 (Ga36Sc12N48)", "r²SCAN+rVV10": 7.2, "r²SCAN": 6.4, "PBEsol": 6.8, "LDA": 7.5, "HSE06": 6.7}, {"member": "n = 1 (Ga35Sc12BN48)", "r²SCAN+rVV10": 7.2, "r²SCAN": 6.3, "PBEsol": 6.9, "LDA": 7.7, "HSE06": 6.8}, {"member": "n = 2 (Ga34Sc12B2N48)", "r²SCAN+rVV10": 6.4, "r²SCAN": 5.5, "PBEsol": 6.4, "LDA": 7.2, "HSE06": 6.2}, {"member": "n = 4 (Ga32Sc12B4N48)", "r²SCAN+rVV10": 7.5, "r²SCAN": 6.6, "PBEsol": 7.4, "LDA": 8.3, "HSE06": 7.0}, {"member": "n = 6 (Ga30Sc12B6N48)", "r²SCAN+rVV10": 12.4, "r²SCAN": 11.4, "PBEsol": 12.3, "LDA": 13.1, "HSE06": 12.1}, {"member": "n = 8 (Ga28Sc12B8N48)", "r²SCAN+rVV10": 6.1, "r²SCAN": 5.4, "PBEsol": 6.1, "LDA": 6.4, "HSE06": 6.3}], "agreement": {"margin": 0.15, "all methods": {"on_each_member's_sign": {"agree": 6, "disagree": 0}, "on_each_pair's_order": {"agree": 13, "disagree": 0, "too_close_to_tell": 2}}, "r²SCAN against r²SCAN+rVV10": {"on_each_member's_sign": {"agree": 6, "disagree": 0}, "on_each_pair's_order": {"agree": 13, "disagree": 0, "too_close_to_tell": 2}, "mean_difference": -0.867, "mean_absolute_difference_as_percent_of_the_mean_size": 11.1, "mean_absolute_difference_in_changes_between_members_as_percent_of_their_mean_size": 5.2}, "PBEsol against r²SCAN+rVV10": {"on_each_member's_sign": {"agree": 6, "disagree": 0}, "on_each_pair's_order": {"agree": 14, "disagree": 0, "too_close_to_tell": 1}, "mean_difference": -0.15, "mean_absolute_difference_as_percent_of_the_mean_size": 1.9, "mean_absolute_difference_in_changes_between_members_as_percent_of_their_mean_size": 8.3}, "LDA against r²SCAN+rVV10": {"on_each_member's_sign": {"agree": 6, "disagree": 0}, "on_each_pair's_order": {"agree": 14, "disagree": 0, "too_close_to_tell": 1}, "mean_difference": 0.567, "mean_absolute_difference_as_percent_of_the_mean_size": 7.3, "mean_absolute_difference_in_changes_between_members_as_percent_of_their_mean_size": 12.1}, "HSE06 against r²SCAN+rVV10": {"on_each_member's_sign": {"agree": 6, "disagree": 0}, "on_each_pair's_order": {"agree": 13, "disagree": 0, "too_close_to_tell": 2}, "mean_difference": -0.283, "mean_absolute_difference_as_percent_of_the_mean_size": 4.5, "mean_absolute_difference_in_changes_between_members_as_percent_of_their_mean_size": 12.9}}}, {"quantity": "the wurtzite phase's C33, in GPa", "methods_and_checks": ["DFT, for one domain at 0 K, from structures that the learned potential PET-MAD proposed. Each functional has its own relaxations. Against measurements, the stiffness of stress-free cells in r²SCAN+rVV10 had errors of −2 to +5% (5 values) in GaN."], "members": [{"member": "n = 0 (Ga36Sc12N48)", "r²SCAN+rVV10": 269.0, "r²SCAN": 270.0, "PBEsol": 256.0, "LDA": 269.0, "HSE06": 273.0}, {"member": "n = 1 (Ga35Sc12BN48)", "r²SCAN+rVV10": 268.0, "r²SCAN": 268.0, "PBEsol": 255.0, "LDA": 269.0, "HSE06": 272.0}, {"member": "n = 2 (Ga34Sc12B2N48)", "r²SCAN+rVV10": 269.0, "r²SCAN": 269.0, "PBEsol": 257.0, "LDA": 271.0, "HSE06": 273.0}, {"member": "n = 4 (Ga32Sc12B4N48)", "r²SCAN+rVV10": 268.0, "r²SCAN": 269.0, "PBEsol": 254.0, "LDA": 266.0, "HSE06": 272.0}, {"member": "n = 6 (Ga30Sc12B6N48)", "r²SCAN+rVV10": 250.0, "r²SCAN": 250.0, "PBEsol": 236.0, "LDA": 248.0, "HSE06": 253.0}, {"member": "n = 8 (Ga28Sc12B8N48)", "r²SCAN+rVV10": 272.0, "r²SCAN": 271.0, "PBEsol": 261.0, "LDA": 276.0, "HSE06": 275.0}], "agreement": {"margin": 1.5, "all methods": {"on_each_member's_sign": {"agree": 6, "disagree": 0}, "on_each_pair's_order": {"agree": 8, "disagree": 0, "too_close_to_tell": 7}}, "r²SCAN against r²SCAN+rVV10": {"on_each_member's_sign": {"agree": 6, "disagree": 0}, "on_each_pair's_order": {"agree": 8, "disagree": 0, "too_close_to_tell": 7}, "mean_difference": 0.167, "mean_absolute_difference_as_percent_of_the_mean_size": 0.2, "mean_absolute_difference_in_changes_between_members_as_percent_of_their_mean_size": 11.4}, "PBEsol against r²SCAN+rVV10": {"on_each_member's_sign": {"agree": 6, "disagree": 0}, "on_each_pair's_order": {"agree": 9, "disagree": 0, "too_close_to_tell": 6}, "mean_difference": -12.8, "mean_absolute_difference_as_percent_of_the_mean_size": 4.8, "mean_absolute_difference_in_changes_between_members_as_percent_of_their_mean_size": 18.4}, "LDA against r²SCAN+rVV10": {"on_each_member's_sign": {"agree": 6, "disagree": 0}, "on_each_pair's_order": {"agree": 9, "disagree": 0, "too_close_to_tell": 6}, "mean_difference": 0.5, "mean_absolute_difference_as_percent_of_the_mean_size": 0.7, "mean_absolute_difference_in_changes_between_members_as_percent_of_their_mean_size": 37.7}, "HSE06 against r²SCAN+rVV10": {"on_each_member's_sign": {"agree": 6, "disagree": 0}, "on_each_pair's_order": {"agree": 9, "disagree": 0, "too_close_to_tell": 6}, "mean_difference": 3.67, "mean_absolute_difference_as_percent_of_the_mean_size": 1.4, "mean_absolute_difference_in_changes_between_members_as_percent_of_their_mean_size": 7.0}}}]}